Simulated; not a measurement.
{"formula": "CaPd4Ag2", "space_group": "I4/mmm", "property": "plasma frequency and Fermi velocity", "method": {"name": "r²SCAN", "program": "The DFT code and BoltzTraP2 26.3.1", "known_error": "In our tests on 28 metals, its plasma frequencies missed the measured ones by 13% in the median and were mostly too high, most of all in the magnets Fe and FeSn, at 1.7 and 2.6 times the measured."}, "notes": ["BoltzTraP2 interpolated the bands from 405 irreducible k-points. The sums over the Fermi surface are at 300 K, without spin–orbit coupling. The plasma frequency is Drude's, unscreened. All electrons are taken to have one mean free path λ, which isn't calculated. Correlations that make electrons heavier are left out."], "structure": {"cell": {"a": 6.815, "c": 5.336}, "sites": [["Ca", "2a", 0, 0, 0], ["Pd", "8h", 0.3008, 0.3008, 0], ["Ag", "4d", 0, 0.5, 0.25]], "relaxed_in": "r²SCAN", "starting_structure": "a calculated one from the Alexandria database"}, "values": {"plasma_frequency_eV": 4.15, "rms_fermi_velocity_1e5_m_per_s": 6.29, "resistivity_times_mean_free_path_1e-16_ohm_m2": 18.7, "lowest_plasma_frequency_eV": 3.87, "highest_plasma_frequency_eV": 4.67, "resistivity_times_mean_free_path_along_best_axis_1e-16_ohm_m2": 14.6, "resistivity_times_mean_free_path_along_worst_axis_1e-16_ohm_m2": 21.8}, "ground_state": {"method": "r²SCAN", "program": "dft", "energy_above_hull_meV_per_atom": 70, "magnetic_order": "none"}, "notes_on_the_results": {"notes": ["The plasma frequency is 3.87 eV in the ab plane and 4.67 along c, with a root mean square of 4.15. On their own k-mesh, these sums have 0.29 states per eV and atom at the Fermi level.", "The resistivity times λ is 21.8 × 10⁻¹⁶ Ω m² in the ab plane and 14.6 along c, with a harmonic mean of 18.7."]}, "run_times": {"this_property": ["r²SCAN single point with band energies, 2 runs (7 atoms, 320 k-points): 13 s (bands at 75 k-points) and 20 s (bands at 163 k-points) on 4 vCPUs (AMD EPYC).", "r²SCAN single point with band energies, 3 runs (7 atoms, 320 k-points): from 10 s (bands at 320 k-points) to 13 s (bands at 405 k-points) on 16 vCPUs (AMD EPYC), summing to 34 s.", "BoltzTraP2, band interpolation and Boltzmann transport, 3 runs (7 atoms): from 9 s (5 bands, 75 irreducible k-points) to 11 s (7 bands, 405 irreducible k-points) on 4 vCPUs (AMD EPYC), summing to 31 s.", "Together these used 13 vCPU-minutes."]}}